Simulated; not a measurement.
{"step": "CH2CHCH2* → CH2CCH2* + H*", "face": "Pt(111)", "about": "Part of a network of reactions for the thermal atomic layer deposition of Pt on itself. The slab was cut from the crystal at rev-vdW-DF2's lattice (a = 3.954 Å), and is 6.8 Å thick, with its lowest 50% of atoms held. In rev-vdW-DF2's tests of this slab with Cl, CO and an adatom, a finer k-mesh than the energies' moved an energy of adsorption by up to 0.02 eV (1.5%), a wider cell (where the site was the same) by 0.03 eV (1.7%), and more held layers by 0.04 eV (2.7%), where the percentages are of those energies' mean size.", "method": "Plane-wave PAW DFT in our DFT code. rev-vdW-DF2 made the structures and vibrations, from starts that learned potentials proposed, and r²SCAN+rVV10, optB88-vdW and RPBE are single points on those structures. optB88-vdW is close kin to rev-vdW-DF2, so their agreement shows little, and RPBE has no dispersion, so it binds large fragments too weakly. A star marks what is adsorbed. Each fragment is alone in its cell on a clean face, where a film that grows is crowded and rough. Energies are electronic, with no zero-point energy unless they say so. The slab is Pt76, with its lowest 38 atoms held, in a cell of 1.29 nm² by 22.5 Å, with a dipole correction. Its k-mesh is 2×2 shifted for structures and 3×3 shifted for energies, which are extrapolated from a Gaussian smearing of 0.2 eV. Each energy had a search for lower electronic states. rev-vdW-DF2's also tested for a magnet, and the other methods have spin only where it found one. Wavenumbers are with the slab held still, so by the reduced mass the stretch of a bond to one of its atoms is too low, by up to about half where that atom is much the lighter. Reactants and products are each at their lowest found, and apart, from runs that aren't among those timed here. Atoms count as bonded within 1.22 times the sum of their covalent radii plus 0.1 Å, and hollows of different stacking aren't told apart.", "search": "The learned potential PET-MAD began 18 scans and 40 guesses with the bonds half made, and refined the lowest, which it also tried at 24 other places. Another learned potential climbed from 32 copies of the lowest tops. DFT tried 1 of the lowest paths, and a lower one may exist. Moves between sites and conformers are taken to be faster than the step. One calculator jumped between all these structures, which is the likely cause of any warning on its trajectory's energy.", "known_errors": ["Against 15 barriers of small molecules on Ru, Rh, Ir and NiAl, derived from measurements (three are those of functionals that match molecular beams, one of them RPBE), the mean absolute error was 0.41 eV (46% of the mean size) in rev-vdW-DF2, 0.50 (55%) in r²SCAN+rVV10, 0.35 (39%) in optB88-vdW and 0.16 (18%) in RPBE. On average rev-vdW-DF2 put the 7 from the gas 0.56 eV (77%) too low, the 5 splittings on the surface 0.29 eV (31%) too low and the 3 recombinations 0.28 eV (22%) too high. In rev-vdW-DF2, 29 differences between them of over 0.2 eV (0.87 on average) were 58% off, and 86% had the right sign. So rev-vdW-DF2 missed our pass mark (0.2 eV and 25%, with differences under 50% off and 85% right in sign). RPBE met it. Trends between faces are barely tested. No measured case had a halogen, a precursor or a large ligand, or was on Mo or a silicide.", "A random 162 steps were searched again on PET-MAD alone, about three times as hard and from another seed. In rev-vdW-DF2 its top was over 0.1 eV lower (about 14% of a typical barrier) in 24, and that much higher in 11. Only 10 of the lower ones were converged saddles that lead to the products, and those were at most 0.5 eV lower.", "As a test of the program alone, VASP made r²SCAN+rVV10 single points on the same structures for 1099 steps of smaller fragments without spin. Its barriers differed from our DFT code's by a mean 0.004 eV (0.6% of their mean size), and by at most 0.03."], "outcome": "The top is a saddle that was converged on DFT's forces, with a negative curvature along its mode. DFT relaxations from its two sides gave the structures before and after it. Those could stop at 0.05 eV/Å, so either may be a shelf and no true minimum.", "top_above_the_reactants_eV": {"rev-vdW-DF2": 0.77, "r²SCAN+rVV10": 0.68, "optB88-vdW": 0.89, "RPBE": 0.89, "range": "0.21 eV, 26% of their mean size (0.21 eV without RPBE)"}, "reaction_energy_eV": {"rev-vdW-DF2": 0.2, "r²SCAN+rVV10": 0.05, "optB88-vdW": 0.32, "RPBE": 0.32, "range": "0.27 eV, 121% of their mean size (0.27 eV without RPBE)", "signs": "agree"}, "rates": {"about": "By transition-state theory, at kT/h over the highest in free energy of the top and the two sides, with no tunnelling, diffusion or count of equivalent paths. Where two fragments meet, a constant is per site, and is to be multiplied by both coverages. The adsorbate's atoms vibrate harmonically on a rigid slab, with imaginary modes and those under 50 cm⁻¹ raised to that, which understates the entropy of what is loosely bound.", "°C": [200, 300, 400], "forward": {"rev-vdW-DF2_zero_point_change_to_the_top_eV": -0.14, "rev-vdW-DF2_prefactor_over_the_top_at_300_°C_per_s": "1.2e+13", "log10_rate_constant_per_s": {"rev-vdW-DF2": [6.3, 7.6, 8.5], "r²SCAN+rVV10": [7.3, 8.3, 9.1], "optB88-vdW": [5.1, 6.5, 7.6], "RPBE": [5.0, 6.5, 7.5], "range": [2.3, 1.8, 1.6], "range_without_RPBE": [2.2, 1.8, 1.5]}}, "backward": {"rev-vdW-DF2_zero_point_change_to_the_top_eV": 0.02, "rev-vdW-DF2_prefactor_over_the_top_at_300_°C_per_s": "9.3e+12", "log10_rate_constant_per_s": {"rev-vdW-DF2": [6.6, 7.7, 8.5], "r²SCAN+rVV10": [5.9, 7.2, 8.0], "optB88-vdW": [6.6, 7.8, 8.6], "RPBE": [6.5, 7.7, 8.5], "range": [0.7, 0.6, 0.6], "range_without_RPBE": [0.7, 0.6, 0.6]}}}, "in_rev-vdW-DF2": {"apart": {"CH2CHCH2*": "C to 1 Pt (×3)", "CH2CCH2*": "C to 1 Pt (×2); C to 2 Pt", "H*": "H to 3 Pt"}, "along_the_path": {"before": {"eV_against_the_top_on_the_structures_mesh": -0.77, "parting_C4–H5_Å": 1.1, "bonded": "C to 1 Pt (×3)"}, "top": {"eV_against_the_top_on_the_structures_mesh": 0.0, "parting_C4–H5_Å": 1.6, "bonded": "C to 1 Pt (×2); C to 2 Pt; H to 1 Pt"}, "after": {"eV_against_the_top_on_the_structures_mesh": -0.45, "parting_C4–H5_Å": 2.85, "bonded": "C to 1 Pt (×2); C to 2 Pt; H to 2 Pt"}}, "at_the_top": {"bonds_to_the_slab_Å": {"C1–Pt(s)": [2.13], "C4–Pt(s)": [2.1, 2.38], "H5–Pt(s)": [1.62], "C6–Pt(s)": [2.09]}, "own_bonds_Å": {"C1–H2": 1.09, "C1–H3": 1.1, "C1–C4": 1.43, "C4–C6": 1.46, "C6–H7": 1.1, "C6–H8": 1.1}, "bader_charge_e": 0.08, "bader_charges_e": {"C1": -0.05, "H2": 0.07, "H3": 0.06, "C4": -0.13, "H5": 0.07, "C6": -0.04, "H7": 0.06, "H8": 0.05}, "work_function_eV": {"clean": 5.95, "with_it": 5.23}, "d_band_centre_of_the_bonded_atoms_when_clean_eV": -2.18, "largest_move_of_a_slab_atom_Å": 0.25, "wavenumbers_cm-1": "799i 89 217 240 391 426 451 530 558 735 760 917 942 971 1001 1117 1265 1403 1416 1943 2972 2988 3049 3070", "structure_Å": "C1 0.00 0.00 2.15; H2 0.60 0.89 2.33; H3 -0.86 -0.12 2.82; C4 0.65 -1.20 1.72; H5 2.25 -1.12 1.83; C6 0.14 -2.52 2.05; H7 0.88 -3.25 2.39; H8 -0.78 -2.52 2.66; Pt(s) -0.61 0.00 0.11; Pt(s) 2.12 -1.16 0.21; Pt(s) -0.28 -2.96 0.05"}}, "run_times": ["a search for a fragment's poses with the learned potential PET-MAD (84 atoms): 366 s on 16 vCPUs (Intel Xeon).", "a search for a step's saddles with the learned potential PET-MAD (84 atoms): 740 s on 16 vCPUs (AMD EPYC).", "rev-vdW-DF2 search for a saddle and its ends in our DFT code, with the learned potential PET-MAD choosing the steps (84 atoms): 561 s on 16 vCPUs (AMD EPYC).", "rev-vdW-DF2 relaxation of a slab in our DFT code (76 atoms): 85 s on 16 vCPUs (Intel Xeon).", "rev-vdW-DF2 single point on a slab in our DFT code, with a search for lower electronic states, 3 runs (76 to 84 atoms): 46 to 619 s each on 16 vCPUs (AMD EPYC, Intel Xeon).", "r²SCAN+rVV10 single point on a slab in our DFT code, with a search for lower electronic states, 2 runs (76 to 84 atoms): 208 to 704 s each on 16 vCPUs (AMD EPYC, Intel Xeon).", "optB88-vdW single point on a slab in our DFT code, with a search for lower electronic states, 2 runs (76 to 84 atoms): 71 to 122 s each on 16 vCPUs (AMD EPYC, Intel Xeon).", "RPBE single point on a slab in our DFT code, with a search for lower electronic states, 2 runs (76 to 84 atoms): 78 to 82 s each on 16 vCPUs (AMD EPYC, Intel Xeon).", "searches for saddles and their ends with a learned potential, and not DFT (84 atoms): 12 s on one shared H100.", "rev-vdW-DF2 force constants of an adsorbate by finite differences in our DFT code, 2 runs (84 atoms): 426 to 531 s each on 16 vCPUs (AMD EPYC)."]}